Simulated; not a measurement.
{"material": "amorphous SiO₂/largely crystalline HfO₂ with an oxide layer of Cs, at 3.6×10¹⁴ cations/cm²", "family": "thinner and thicker dipole layers between amorphous silica and largely crystalline hafnia", "design": {"dopant": "Cs", "codopant": null, "share": 50, "cations": 4}, "added_cations_1e14_per_cm2": {"Cs": 3.63}, "method": "Learned potentials made this structure. NEP89 quenched the two films, and PET-MAD relaxed them, and then, with every mass set to 25 u, melted the middle of the stack at 5000 K, held it at 3200 K for 4.5 ps, cooled it to 1400 K in 9 ps and then to 100 K, and relaxed it. r²SCAN at 500 eV (PAW, Γ point, dipole correction) then relaxed it for up to 12 steps, towards 0.12 eV/Å. Atoms tagged 0 stayed where the potentials put them, and those tagged 2 moved as one body. The undoped stacks' and crystalline oxides' values were calculated beforehand in the DFT code, with the same PAW files. A threshold shift is the vacuum step of a blank, which is the same stack with a layer of HfO₂, less this stack's. The blank's layer has as many cations as this one. What HSE06 adds to the blank is taken from a blank with eight. No cell was tested for whether bonds still join the silica to the hafnia.", "check_against_measurements": "At this dose the method failed its check. With La, Al and Y, mean shifts from the blank were 0.165 V off, where predicting no shift gives 0.166, though the three came out in the measured order. From the stack with no layer, which wasn't the check's zero, they were 0.05 V off. The measured values were interpolated or scaled from other doses, and the other elements and quantities are unchecked at this one. No measured shift was compared for Cs.", "limits": "There is no silicon channel, gate metal or fixed charge, and the layer was put at the interface by hand. The potentials have no explicit long-range electrostatics. PET-MAD's energies favour large dipoles more than r²SCAN's do, so it probably exaggerates differences between layers. The slab's free faces can set its gap. The melt's height is fixed by an assumed volume for each oxide, which the added thickness mostly repeats.", "note": "This is one small glass. Its step scatters from glass to glass by 0.6 to 1.2 V, depending on the layer, so only the mean of many is a prediction. A state's shares are as the DFT code divides it among the atoms, and another division would give other shares.", "zero_of_the_shifts": "The blank only adds HfO₂ to HfO₂, which should shift nothing, yet its vacuum step lies 0.21 ± 0.05 V from that of the stack with no layer, for an unknown cause. So the zero of these shifts is unsure by about that much, and those from the blank were mostly more negative than the measured ones.", "threshold_shift_of_all_cells_V": {"mean": -1.535, "standard_error": 0.116, "cells": 126, "mean_from_the_stack_with_no_layer": -1.317}, "r2SCAN": {"vacuum_step_hafnia_less_silica_eV": 0.653, "slab_gap_eV": 3.182, "highest_filled_state_shares": {"O": 0.95, "Si": 0.0, "Hf": 0.04, "Cs": 0.0}, "lowest_empty_state_shares": {"O": 0.54, "Si": 0.07, "Hf": 0.18, "Cs": 0.21}, "threshold_shift_V": -2.522, "largest_force_left_eV_per_angstrom": 0.098, "dopants": {"Cs": {"effective_coordination_number": 5.3, "oxygen_bond_angstrom": 3.065, "share_of_its_oxygens_on_Si": 0.33, "share_of_its_oxygens_on_Hf": 0.71}}, "Si_O_Si_bridges": 48, "oxygens_on_one_Si": 1, "O_O_bonds": 0}, "structure_from_the_learned_potentials": {"cell_angstrom": [10.5, 10.5, 29.0], "elements": "O O O O Si O O Si Si Si O O Si O O O O Si Si O O O O O Si Si O Si O O O O O Si Si Si O Si Si Si Si O O O O O O Si O O O O O O O O O O Si Si Si O O Si O O Si O O O Si O O O Hf O O Hf O O O Hf O O Hf O Hf Hf O O O O Hf Hf Hf O O O Hf Hf O O O O O O O Hf Hf Hf Hf O O Hf Hf O O O O Hf O O Hf Hf O Hf O Hf O O O Hf O O O O O O Hf O O O O O O Cs Cs Cs Cs O", "tags": "010010111110011101101110100110101000000001110010011010100001000001101110212112121222212221121112211222222211111112221111121121121212121222221211111111", "positions_angstrom": [[6.782, 2.084, 7.679], [9.384, 8.366, 11.015], [2.41, 1.189, 8.477], [6.141, 0.869, 5.44], [1.236, 6.4, 12.161], [6.708, 7.78, 6.708], [5.355, 7.325, 12.475], [10.386, 0.832, 11.696], [10.323, 5.269, 9.938], [6.496, 8.387, 11.91], [2.474, 3.073, 12.108], [4.824, 8.987, 5.56], [7.979, 6.825, 7.126], [4.973, 2.054, 12.181], [4.553, 6.083, 10.246], [0.958, 6.248, 10.577], [10.348, 5.186, 8.361], [2.425, 0.327, 9.868], [8.464, 7.434, 10.071], [9.706, 1.882, 8.082], [1.324, 0.773, 10.955], [7.767, 8.39, 12.888], [8.87, 5.855, 10.412], [5.014, 4.557, 7.876], [5.231, 0.713, 11.248], [10.426, 5.354, 6.746], [1.465, 5.712, 6.294], [0.898, 3.511, 11.987], [2.177, 9.288, 9.477], [2.702, 5.34, 8.572], [0.226, 3.801, 10.545], [10.083, 3.88, 6.189], [0.018, 2.251, 12.578], [9.359, 0.531, 8.916], [7.016, 2.098, 6.066], [4.957, 0.007, 6.168], [5.346, 5.989, 5.618], [6.513, 0.741, 8.536], [1.21, 9.049, 8.2], [5.143, 7.518, 6.228], [9.977, 2.309, 6.535], [6.907, 7.825, 10.452], [10.016, 10.163, 12.726], [0.847, 4.912, 12.843], [9.336, 6.486, 6.25], [7.905, 10.429, 8.555], [3.811, 0.354, 10.644], [2.366, 6.455, 7.445], [0.948, 1.643, 6.2], [5.832, 9.9, 11.995], [6.185, 1.165, 10.049], [7.331, 5.355, 7.315], [0.382, 7.55, 12.829], [8.602, 1.874, 5.726], [4.072, 3.549, 10.112], [1.222, 7.476, 7.99], [6.362, 3.542, 5.666], [3.753, 7.246, 7.091], [2.174, 0.802, 6.88], [4.337, 6.215, 11.855], [5.979, 4.816, 6.596], [10.334, 9.829, 8.475], [5.356, 10.391, 7.765], [4.13, 4.898, 9.193], [1.809, 9.721, 6.852], [2.846, 6.633, 12.346], [4.034, 3.326, 11.72], [3.577, 0.885, 6.06], [9.321, 0.93, 10.489], [4.597, 4.687, 12.442], [9.503, 8.555, 12.79], [8.545, 7.534, 8.446], [7.649, 5.591, 21.734], [9.324, 4.269, 19.803], [2.397, 6.71, 22.031], [2.378, 7.033, 19.75], [7.59, 6.825, 17.908], [9.399, 1.459, 22.032], [9.495, 9.501, 19.59], [7.647, 8.117, 21.542], [5.914, 4.226, 19.854], [4.147, 4.127, 23.131], [4.139, 2.87, 21.548], [5.897, 8.083, 23.494], [2.397, 1.462, 22.032], [5.908, 6.96, 19.943], [5.899, 6.709, 22.026], [4.146, 9.376, 23.128], [2.4, 5.276, 23.56], [2.444, 1.724, 19.939], [9.472, 8.42, 14.515], [0.644, 8.117, 21.544], [7.776, 8.267, 19.359], [2.413, 0.375, 18.433], [4.057, 3.232, 19.346], [5.9, 5.275, 23.554], [0.645, 2.868, 21.549], [6.087, 9.438, 19.461], [5.716, 0.518, 18.352], [5.898, 1.459, 22.03], [9.398, 2.832, 23.502], [2.395, 8.084, 23.5], [5.897, 0.023, 23.557], [2.398, 0.025, 23.558], [4.147, 0.344, 21.738], [7.647, 2.867, 21.546], [4.597, 4.276, 17.668], [9.282, 5.564, 18.247], [7.618, 3.067, 19.463], [0.645, 3.214, 19.375], [4.139, 8.174, 19.354], [0.138, 4.259, 17.606], [0.708, 1.594, 18.095], [0.647, 9.372, 23.129], [7.648, 9.372, 23.127], [9.398, 0.022, 23.559], [4.054, 1.673, 17.922], [10.41, 7.226, 17.532], [4.59, 7.042, 17.779], [9.395, 0.53, 18.221], [9.441, 6.929, 19.877], [7.648, 0.342, 21.74], [9.819, 8.893, 16.337], [5.919, 5.596, 18.352], [9.397, 8.08, 23.497], [0.715, 8.209, 19.374], [2.341, 4.207, 19.352], [7.649, 4.125, 23.127], [5.838, 1.704, 19.899], [9.396, 5.274, 23.556], [4.105, 9.71, 17.878], [0.648, 4.124, 23.133], [0.916, 9.528, 17.663], [5.896, 2.835, 23.498], [8.169, 9.305, 17.487], [0.648, 0.341, 21.739], [0.65, 5.589, 21.74], [2.396, 2.834, 23.504], [9.4, 6.708, 22.027], [4.139, 8.119, 21.544], [9.296, 1.766, 19.859], [4.147, 5.593, 21.739], [7.618, 4.329, 17.808], [9.706, 0.385, 16.186], [2.367, 9.494, 19.8], [7.481, 2.685, 15.227], [2.383, 5.79, 16.563], [1.203, 2.315, 15.382], [6.072, 8.223, 15.5], [7.512, 1.481, 17.923]]}, "structure_after_r2SCAN": {"cell_angstrom": [10.5, 10.5, 29.0], "elements": "O O O O Si O O Si Si Si O O Si O O O O Si Si O O O O O Si Si O Si O O O O O Si Si Si O Si Si Si Si O O O O O O Si O O O O O O O O O O Si Si Si O O Si O O Si O O O Si O O O Hf O O Hf O O O Hf O O Hf O Hf Hf O O O O Hf Hf Hf O O O Hf Hf O O O O O O O Hf Hf Hf Hf O O Hf Hf O O O O Hf O O Hf Hf O Hf O Hf O O O Hf O O O O O O Hf O O O O O O Cs Cs Cs Cs O", "tags": "010010111110011101101110100110101000000001110010011010100001000001101110212112121222212221121112211222222211111112221111121121121212121222221211111111", "positions_angstrom": [[6.782, 2.084, 7.679], [9.397, 8.387, 10.992], [2.41, 1.189, 8.477], [6.141, 0.869, 5.44], [1.208, 6.409, 12.163], [6.708, 7.78, 6.708], [5.34, 7.336, 12.455], [10.416, 0.867, 11.672], [10.302, 5.282, 9.941], [6.502, 8.382, 11.922], [2.473, 3.102, 12.069], [4.824, 8.987, 5.56], [7.979, 6.825, 7.126], [4.94, 2.047, 12.166], [4.544, 6.089, 10.234], [0.934, 6.263, 10.574], [10.348, 5.186, 8.361], [2.447, 0.321, 9.867], [8.46, 7.456, 10.079], [9.706, 1.882, 8.082], [1.353, 0.814, 10.926], [7.792, 8.34, 12.874], [8.848, 5.868, 10.402], [5.014, 4.557, 7.876], [5.237, 0.704, 11.256], [10.426, 5.354, 6.746], [1.465, 5.712, 6.294], [0.897, 3.525, 11.97], [2.18, 9.286, 9.469], [2.702, 5.34, 8.572], [0.214, 3.816, 10.532], [10.083, 3.88, 6.189], [0.037, 2.269, 12.564], [9.359, 0.531, 8.916], [7.016, 2.098, 6.066], [4.957, 0.007, 6.168], [5.346, 5.989, 5.618], [6.513, 0.741, 8.536], [1.21, 9.049, 8.2], [5.143, 7.518, 6.228], [9.977, 2.309, 6.535], [6.906, 7.858, 10.443], [10.069, 10.172, 12.648], [0.823, 4.918, 12.831], [9.336, 6.486, 6.25], [7.905, 10.429, 8.555], [3.833, 0.299, 10.637], [2.366, 6.455, 7.445], [0.948, 1.643, 6.2], [5.867, 9.912, 12.011], [6.177, 1.164, 10.043], [7.331, 5.355, 7.315], [0.32, 7.517, 12.854], [8.602, 1.874, 5.726], [4.084, 3.546, 10.095], [1.222, 7.476, 7.99], [6.362, 3.542, 5.666], [3.753, 7.246, 7.091], [2.174, 0.802, 6.88], [4.32, 6.229, 11.848], [5.979, 4.816, 6.596], [10.334, 9.829, 8.475], [5.356, 10.391, 7.765], [4.13, 4.898, 9.193], [1.809, 9.721, 6.852], [2.82, 6.648, 12.317], [4.037, 3.337, 11.707], [3.577, 0.885, 6.06], [9.338, 0.966, 10.472], [4.578, 4.701, 12.431], [9.508, 8.601, 12.81], [8.545, 7.534, 8.446], [7.809, 6.188, 21.616], [9.488, 4.855, 19.698], [2.557, 7.307, 21.913], [2.542, 7.617, 19.618], [7.754, 7.403, 17.801], [9.559, 2.056, 21.914], [9.649, 10.092, 19.492], [7.807, 8.714, 21.424], [6.079, 4.814, 19.745], [4.307, 4.723, 23.013], [4.299, 3.467, 21.43], [6.058, 8.68, 23.376], [2.557, 2.058, 21.914], [6.064, 7.557, 19.82], [6.06, 7.306, 21.908], [4.307, 9.972, 23.011], [2.56, 5.873, 23.443], [2.598, 2.319, 19.818], [9.497, 8.658, 14.513], [0.804, 8.714, 21.427], [7.934, 8.847, 19.26], [2.568, 0.942, 18.342], [4.21, 3.815, 19.23], [6.061, 5.872, 23.437], [0.806, 3.464, 21.432], [6.259, 10.034, 19.291], [5.875, 1.129, 18.22], [6.059, 2.056, 21.913], [9.558, 3.428, 23.385], [2.555, 8.68, 23.382], [6.058, 0.62, 23.44], [2.559, 0.622, 23.441], [4.307, 0.941, 21.621], [7.807, 3.464, 21.429], [4.762, 4.853, 17.56], [9.445, 6.138, 18.147], [7.784, 3.643, 19.35], [0.799, 3.783, 19.26], [4.303, 8.759, 19.232], [0.26, 4.806, 17.463], [0.869, 2.168, 17.968], [0.808, 9.969, 23.012], [7.808, 9.968, 23.01], [9.559, 0.619, 23.441], [4.191, 2.258, 17.795], [10.599, 7.791, 17.443], [4.76, 7.626, 17.657], [9.583, 1.083, 18.096], [9.605, 7.517, 19.764], [7.809, 0.939, 21.623], [9.973, 9.406, 16.24], [6.084, 6.169, 18.248], [9.557, 8.677, 23.379], [0.878, 8.786, 19.278], [2.488, 4.784, 19.198], [7.81, 4.722, 23.01], [5.996, 2.293, 19.766], [9.557, 5.871, 23.439], [4.25, 10.291, 17.755], [0.809, 4.72, 23.016], [1.048, 10.112, 17.578], [6.057, 3.431, 23.381], [8.373, 9.853, 17.372], [0.809, 0.937, 21.622], [0.81, 6.186, 21.623], [2.557, 3.431, 23.386], [9.56, 7.305, 21.91], [4.299, 8.716, 21.427], [9.459, 2.344, 19.716], [4.307, 6.19, 21.622], [7.785, 4.902, 17.699], [9.907, 0.894, 16.008], [2.534, 10.077, 19.704], [8.267, 3.378, 15.201], [2.552, 6.334, 16.501], [1.646, 2.788, 15.36], [6.168, 8.879, 15.499], [7.685, 2.037, 17.784]]}, "run_times": ["melt and quench of 2 cells with the learned potential PET-MAD, 64 runs (150 atoms): 2,106 to 4,467 s each on 4 vCPUs (AMD EPYC, Intel Xeon).", "r²SCAN relaxation, 127 runs (150 atoms): 109 to 1,030 s each on 16 vCPUs (AMD EPYC, Intel Xeon).", "HSE06 single point, 4 runs (150 atoms): 405 to 669 s each on 16 vCPUs (AMD EPYC, Intel Xeon)."]}